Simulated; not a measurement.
{"series": "Y in the voids of amorphous compounds that are half Ta", "what_changes": "the other half", "about": "These values are gathered from the members' own records, and the series may have further members that aren't given here. A pair of members is compared in the methods that have both. The methods disagree on it if two put it in opposite orders, each by more than any stated margin, and it's otherwise too close to tell if one is within that margin. Signs are counted likewise. A percentage is null where the mean size is within the margin. Agreement between methods doesn't show that they're right.", "quantities": [{"quantity": "the mean solution energy of an extra atom that was put into a void, against its element, in eV", "methods_and_checks": ["Plane-wave PAW DFT, on paths that a learned potential proposed, in cells of 100 to 120 atoms that learned potentials quenched. The other methods are single points on them, and PBEsol's and RPBE's are scaled to their own volumes. This missed its check. It rests on three loose measurements of Cu's activation energy, with a mark of 25% on average. The last probably includes the energy of solution, and our mean top over the element is 58% under it. We found no value that we could use for amorphous Ta–N, Ta–Si–N, Ti–Si–N, W–N or a carbide. In 32 scored cases in metallic glasses the same barrier was on average 53% off, and too low in all. So these single hops' barriers and rates shouldn't be taken for those of long-range diffusion. No solution energy was checked. Sites differ, so in nitrides and carbides a case's mean solution energy has a standard error of about 0.24 eV (34% of its typical size), and its mean barrier one of 0.23 eV (18%). In other hosts those are 0.16 eV (26%) and 0.18 eV (16%)."], "members": [{"member": "amorphous TaC", "note": "Its record has doubts on 3 of 6 places.", "PBEsol": -1.55, "RPBE": -0.95}, {"member": "amorphous Ta₅₀C₂₅N₂₅", "note": "In 2 of 6 places it took a host atom's site. Its record has doubts on 1 of 6 places.", "r²SCAN": -0.4, "PBEsol": -0.81, "RPBE": -0.28}, {"member": "amorphous TaN", "note": "In 1 of 6 places it took a host atom's site. Its record has doubts on 1 of 6 places.", "PBEsol": -1.47, "RPBE": -0.68}, {"member": "amorphous Ta₅₀N₃₂O₁₈", "note": "Its record has doubts on 1 of 6 places.", "r²SCAN": -2.45, "PBEsol": -2.52, "RPBE": -1.71}]}, {"quantity": "the mean barrier of the lowest single hop that was found from where it came to rest, in eV", "methods_and_checks": ["Plane-wave PAW DFT, on paths that a learned potential proposed, in cells of 100 to 120 atoms that learned potentials quenched. The other methods are single points on them, and PBEsol's and RPBE's are scaled to their own volumes. This missed its check. It rests on three loose measurements of Cu's activation energy, with a mark of 25% on average. The last probably includes the energy of solution, and our mean top over the element is 58% under it. We found no value that we could use for amorphous Ta–N, Ta–Si–N, Ti–Si–N, W–N or a carbide. In 32 scored cases in metallic glasses the same barrier was on average 53% off, and too low in all. So these single hops' barriers and rates shouldn't be taken for those of long-range diffusion. No solution energy was checked. Sites differ, so in nitrides and carbides a case's mean solution energy has a standard error of about 0.24 eV (34% of its typical size), and its mean barrier one of 0.23 eV (18%). In other hosts those are 0.16 eV (26%) and 0.18 eV (16%)."], "members": [{"member": "amorphous TaC", "note": "Its record has doubts on 3 of 6 places.", "r²SCAN": 2.61, "PBEsol": 2.67, "RPBE": 2.42}, {"member": "amorphous Ta₅₀C₂₅N₂₅", "note": "5 of 6 places gave a value. In 2 of 6 places it took a host atom's site. Its record has doubts on 1 of 6 places.", "r²SCAN": 2.6, "PBEsol": 2.5, "RPBE": 2.37}, {"member": "amorphous TaN", "note": "In 1 of 6 places it took a host atom's site. Its record has doubts on 1 of 6 places.", "r²SCAN": 2.76, "PBEsol": 2.73, "RPBE": 2.44}, {"member": "amorphous Ta₅₀N₃₂O₁₈", "note": "Its record has doubts on 1 of 6 places.", "r²SCAN": 1.82, "PBEsol": 1.66, "RPBE": 1.54}], "agreement": {"margin": 0.05, "all methods": {"on_each_member's_sign": {"agree": 4, "disagree": 0}, "on_each_pair's_order": {"agree": 4, "disagree": 0, "too_close_to_tell": 2}}, "PBEsol against r²SCAN": {"on_each_member's_sign": {"agree": 4, "disagree": 0}, "on_each_pair's_order": {"agree": 5, "disagree": 0, "too_close_to_tell": 1}, "mean_difference": -0.0575, "mean_absolute_difference_as_percent_of_the_mean_size": 3.6, "mean_absolute_difference_in_changes_between_members_as_percent_of_their_mean_size": 25.8}, "RPBE against r²SCAN": {"on_each_member's_sign": {"agree": 4, "disagree": 0}, "on_each_pair's_order": {"agree": 4, "disagree": 0, "too_close_to_tell": 2}, "mean_difference": -0.255, "mean_absolute_difference_as_percent_of_the_mean_size": 10.4, "mean_absolute_difference_in_changes_between_members_as_percent_of_their_mean_size": 15.5}}}, {"quantity": "the mean energy at that hop's top, against the guest's element, in eV", "methods_and_checks": ["Plane-wave PAW DFT, on paths that a learned potential proposed, in cells of 100 to 120 atoms that learned potentials quenched. The other methods are single points on them, and PBEsol's and RPBE's are scaled to their own volumes. This missed its check. It rests on three loose measurements of Cu's activation energy, with a mark of 25% on average. The last probably includes the energy of solution, and our mean top over the element is 58% under it. We found no value that we could use for amorphous Ta–N, Ta–Si–N, Ti–Si–N, W–N or a carbide. In 32 scored cases in metallic glasses the same barrier was on average 53% off, and too low in all. So these single hops' barriers and rates shouldn't be taken for those of long-range diffusion. No solution energy was checked. Sites differ, so in nitrides and carbides a case's mean solution energy has a standard error of about 0.24 eV (34% of its typical size), and its mean barrier one of 0.23 eV (18%). In other hosts those are 0.16 eV (26%) and 0.18 eV (16%)."], "members": [{"member": "amorphous TaC", "note": "Its record has doubts on 3 of 6 places.", "PBEsol": 1.12, "RPBE": 1.47}, {"member": "amorphous Ta₅₀C₂₅N₂₅", "note": "5 of 6 places gave a value. In 2 of 6 places it took a host atom's site. Its record has doubts on 1 of 6 places.", "PBEsol": 1.99, "RPBE": 2.41}, {"member": "amorphous TaN", "note": "In 1 of 6 places it took a host atom's site. Its record has doubts on 1 of 6 places.", "r²SCAN": 1.77, "PBEsol": 1.26, "RPBE": 1.76}, {"member": "amorphous Ta₅₀N₃₂O₁₈", "note": "Its record has doubts on 1 of 6 places.", "r²SCAN": -0.63, "PBEsol": -0.85, "RPBE": -0.17}]}]}